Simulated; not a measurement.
{"formula": "Ba3Si2As4", "space_group": "C2/c", "property": "point defect", "of": {"defect": "Sn on As's site", "site": ["As", "8f", 0.2455, 0.198, 0.2945]}, "method": {"name": "HSE06 supercell at one k-point, with the atoms held where r²SCAN+rVV10 left them after a search in PBEsol, and corrected for its size", "program": "VASP 6.6.1, with our DFT code for the band gap and the permittivities, and pydefect 0.10.1 for the correction", "known_error": "Only two deep acceptors' levels were checked, which were 0.06 and 0.13 eV deeper than measured."}, "notes": ["Charges from +3 to −1 were calculated, in a supercell of 54 atoms whose images lie 10.9 Å apart. There, at one mean-value k-point, away from Γ, VASP relaxed 18 defect structures with PBEsol, and then, with r²SCAN+rVV10, the best at each charge that the defect held. A relaxation stops, often at its first step in the second functional, once it is predicted to gain under 4 meV more in the first or 8 meV in the second, and that gain is counted. One that runs out of steps may have up to 50 meV left. The size correction (after Kumagai and Oba) uses a static permittivity of 16 to 21 by axis. Of two sites it is on the one that is lowest at a charge of −1, by 0.35 eV in PBEsol. Its other charges were started only there, and on another site its levels may differ.", "Only the nearest neighbours are listed, so longer bonds may be left out."], "caution": "Some of these results are doubtful; see the notes after them.", "structure": {"cell": {"a": 9.566, "b": 17.481, "c": 7.718, "beta": 122.58}, "sites": [["Ba", "4e", 0, 0.0565, 0.25], ["Ba", "4e", 0, 0.5659, 0.25], ["Ba", "4e", 0, 0.8097, 0.25], ["Si", "8f", 0.148, 0.3186, 0.3435], ["As", "8f", 0.2394, 0.4276, 0.2545], ["As", "8f", 0.2455, 0.198, 0.2945]], "relaxed_in": "r²SCAN+rVV10", "starting_structure": "a measured one from the Crystallography Open Database"}, "values": {"host_band_gap_eV": 1.32, "stable_charges": [3, 1, 0, -1], "transition_levels": [{"charges": "+3/+1", "above_valence_band_eV": 0.17, "below_conduction_band_eV": 1.15}, {"charges": "+1/0", "above_valence_band_eV": 0.53, "below_conduction_band_eV": 0.79}, {"charges": "0/-1", "above_valence_band_eV": 1.01, "below_conduction_band_eV": 0.31}]}, "ground_state": {"method": "r²SCAN+rVV10", "program": "our DFT code", "energy_above_hull_meV_per_atom": 0, "magnetic_order": "none"}, "notes_on_the_results": {"notes": ["VASP then ran HSE06 on five of the defect's structures and on the perfect cell, with the atoms held. Those are the states that were stable in r²SCAN or might become so, and the hybrid hasn't tested any other charge. The valence-band top is the perfect cell's highest level, moved by r²SCAN's step from its k-point to the true top, and the gap of 1.3 eV is HSE06's by our DFT code.", "As the Fermi level rises through the gap, the defect's charge goes from +3 to +1, then 0, then −1. (+3/+1) lies 0.17 eV above the valence-band top and 1.15 eV below the conduction-band bottom. It takes more than one electron at once (negative U), and there the charge +2 lies 0.12 eV higher. (+1/0) lies 0.53 eV above the valence-band top and 0.79 eV below the conduction-band bottom. (0/−1) lies 1.01 eV above the valence-band top and 0.31 eV below the conduction-band bottom.", "Counting from the valence-band top, the study from r²SCAN+rVV10's energies, in the same gap, has (+3/+1) at 0.14 eV; (+1/0) at 0.44 eV; (0/−1) at 1.00 eV.", "At a charge of −1, it has 2 Si at 2.61 Å, where As had 2 Si at 2.42 Å. At a charge of 0, with one unpaired electron and 64% of the atoms' spin on one Sn, it has 2 Si at 2.63 to 2.66 Å, where As had 2 Si at 2.42 Å, and lies 0.3 Å off the site. At a charge of +1, it has 2 Si at 2.61 to 2.71 Å and 1 As at 2.99 Å, where As had 2 Si at 2.42 Å, and lies 0.8 Å off the site, and one As atom has moved 0.7 Å towards the defect's site. At a charge of +3, it has 2 Si at 2.60 to 3.05 Å and 2 As at 2.85 to 2.88 Å, where As had 2 Si at 2.42 Å (of which 1 Si is now 4.09 Å away), and lies 1.5 Å off the site, and one Si atom has moved 0.8 Å away from the defect's site.", "That near the valence-band top, and at so high a charge, (+3/+1) may not lie in the gap at all, given the error of the correction for the cell's size.", "The remaining notes are on the crystal's structure and ground state.", "At its size, the gap in r²SCAN+rVV10 is typically 20 to 40% too narrow, by our tests, and can be under half the real one."]}, "run_times": {"this_property": ["Our DFT code, r²SCAN single point (18 atoms, 3×3×3 k-mesh): 14 s on 4 vCPUs (AMD EPYC).", "Our DFT code, r²SCAN single point (18 atoms, 80 k-points): 10 s on 16 vCPUs (AMD EPYC).", "Our DFT code, r²SCAN single point with band energies, 4 runs (18 atoms, 3×3×3 k-mesh): from 8 s (bands at 15 k-points) to 19 s (bands at 71 k-points) on 16 vCPUs (AMD EPYC), summing to 46 s.", "Our DFT code, r²SCAN single point with band energies (18 atoms, 36 k-points, bands at 4 k-points): 11 s on 4 vCPUs (AMD EPYC 9R45).", "Our DFT code, HSE06 single point with band energies (18 atoms, 36 k-points, bands at 4 k-points): 2.5 min on 32 vCPUs (AMD EPYC).", "Our DFT code, r²SCAN DFPT Γ-point phonons, permittivity and Born charges with their ground state (18 atoms, 48 k-points, further k-points of its own for the field's response): 9 s on one H100 GPU.", "pydefect, finite-size charge corrections, 23 runs: 2 s each on 4 vCPUs (AMD EPYC), summing to 46 s.", "Its runs, timed or not, include those on the perfect crystal, and the semilocal search for the defect's structures."]}}